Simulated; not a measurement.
{"formula": "BaGdCuSeS2", "space_group": "Cmcm", "property": "band gap", "method": {"name": "HSE06, without phonons or spin–orbit coupling", "program": "dft", "known_error": "In our tests on 80 compounds of Cu or Ag, HSE06 missed the measured gap by 0.35 eV on average, and was usually too narrow."}, "notes": ["Whether the gap is direct is judged in the zone of the magnetic cell, which is twice as large as the crystal's primitive cell and folds its bands.", "HSE06 with spin–orbit coupling isn't set up here for magnets.", "The remaining notes are on the crystal's structure and ground state.", "r²SCAN+rVV10 can choose the wrong magnetic order, or give one to a crystal that really has none."], "values": {"band_gap_eV": 1.99, "gap_type": "indirect", "least_direct_gap_eV": 2.17, "band_gap_with_spin_orbit_eV": null}, "structure": {"cell": {"a": 4.064, "b": 13.668, "c": 10.553}, "sites": [["Ba", "4c", 0, 0.2447, 0.25], ["Gd", "4a", 0, 0, 0], ["Cu", "4c", 0, 0.5328, 0.25], ["Se", "4c", 0, 0.926, 0.25], ["S", "8f", 0, 0.371, 0.5689]], "relaxed_in": "r²SCAN+rVV10", "starting_structure": "a calculated one from the Open Quantum Materials Database"}, "ground_state": {"method": "r²SCAN+rVV10", "program": "dft", "energy_above_hull_meV_per_atom": 22, "band_gap_eV": 1.38, "magnetic_order": "antiferromagnetic"}, "run_times": {"this_property": ["HSE06 single point with band energies (24 atoms, 12 k-points, bands at 4 k-points, spin-polarised): 1.8 min on 16 vCPUs (Intel Xeon)."]}}